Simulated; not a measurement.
{"formula": "Sc2O2S", "space_group": "P6_3/mmc", "property": "electric field gradients and quadrupole couplings", "method": {"name": "r²SCAN", "program": "dft", "known_error": "In our tests on 74 crystals, 83 quadrupole couplings of various elements lay typically 10% from the measured ones, and within 25% four times in five, though small ones can be far off."}, "notes": ["The gradients are for atoms at rest. Vzz is the tensor's principal value of largest size. A coupling is the size of eQVzz/h, for the isotope's tabulated quadrupole moment Q (Stone, IAEA, INDC(NDS)-0833, 2021).", "The remaining notes are on the crystal's structure and ground state.", "The gap in r²SCAN is typically 20 to 30% too narrow, by our tests."], "values": {"sites": {"Sc": {"Vzz_1e21_V_per_m2": 0.68, "asymmetry": 0.0, "Vzz_axis": "along c (towards a neighbouring O)", "isotope": "45Sc", "quadrupole_coupling_size_MHz": 3.59, "highest_NQR_line_MHz": 0.77}, "O": {"Vzz_1e21_V_per_m2": -1.79, "asymmetry": 0.0, "isotope": "17O", "quadrupole_coupling_size_MHz": 1.11, "highest_NQR_line_MHz": 0.332}, "S": {"Vzz_1e21_V_per_m2": 1.8, "asymmetry": 0.0, "isotope": "33S", "quadrupole_coupling_size_MHz": 3.01, "highest_NQR_line_MHz": 1.51}}}, "structure": {"cell": {"a": 3.528, "c": 12.544}, "sites": [["Sc", "4f", "1/3", "2/3", 0.1066], ["O", "4f", "1/3", "2/3", 0.5652], ["S", "2b", 0, 0, 0.25]], "relaxed_in": "r²SCAN", "starting_structure": "a measured one from the Crystallography Open Database"}, "ground_state": {"method": "r²SCAN", "program": "dft", "energy_above_hull_meV_per_atom": 0, "magnetic_order": "none"}, "run_times": {"this_property": ["r²SCAN single point with electric field gradients (10 atoms, 363 k-points): 3 s on 4 vCPUs (AMD EPYC)."]}}